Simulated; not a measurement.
{"material": "amorphous P₀.₆Zr₀.₄O₂.₃ on monolayer WS₂", "family": "amorphous insulators on monolayer channels", "design": {"channel": "WS2", "host": "P", "guest": "Zr", "share": 0.4, "nitrogen": 0}, "what": "one periodic stack of amorphous P₀.₆Zr₀.₄O₂.₃ and monolayer WS₂, with two interfaces", "formula": "W12Zr15H8O89P22S24", "method": "A stack is periodic, with one perfect trigonal prismatic sheet of 12 formula units between the two faces of a film of the insulator. The film was melted and quenched alone by the learned potential PET-MAD, with every mass set to 25 u, and four hydrogens on each face, which extra anions balance (two H₂O in an oxide). Restraints kept it within 21 Å, the anions apart, and each hydrogen on an anion near its face. That potential, with D3's dispersion, laid the sheet on the film and set the stack's height. Then r²SCAN+rVV10 relaxed its atoms for up to about eight steps at Γ, and r²SCAN at one other k-point lined up the sheet and the film's middle by the potentials at their atoms. The insulator's edges are medians over 6 cells of the glass alone, which PET-MAD quenched and r²SCAN relaxed. They are from PBE0 with 1/ε∞ of exact exchange, in one snapshot of PET-MAD's zero-point and 300 K vibrations. The sheet is cut from the 2H crystal, as r²SCAN+rVV10 relaxes that. Its edges are the free sheet's in HSE06, each moved as spin–orbit coupling moves r²SCAN's. The code is our DFT code, but for the crystal, the spin–orbit shifts and the glass's ε∞, which are VASP's.", "check_against_measurements": {"summary": "This method failed its check, against 20 barriers for holes by photoemission on MoS₂ and WS₂ of one or more layers. A change of insulator was 1.31 eV off (root mean square), where 0.5 was allowed and predicting no change gives 1.28. The values were 1.0 eV off, and the worst, one each of TiO₂ and ZnO, 2.5 eV. Three changes of channel on silica were 0.95 eV off, against 0.57. Six conduction edges by internal photoemission were from 0.4 eV too low to 1.4 eV too high. These figures are from before hydrogen was tethered to the anions in the melt. The channel's gap, which the barrier for electrons subtracts, is unchecked, as are the density, the permittivity and the bonds.", "properties": {}}, "caveats": ["The barriers rest on the dipoles of the film's faces, which the potential and the assumed amount of hydrogen set, and the standard errors leave that out. The potential feels no long-range field, and nothing keeps a film unpolarised. So a stack's barriers are for the film's middle, between faces whose own can differ by 2 eV. An insulator that is grown on a sheet may meet it quite differently, and its screening of the sheet's gap isn't included.", "A stack has a gap if r²SCAN gives it over 0.3 eV at its one k-point. The others are averaged in, and the mean is unsound if they are the majority.", "By our own rule, a cell is partly crystallised if its cations' strongest Bragg peak is over half a perfect crystal's. Glassy ones have 0.15 to 0.4 of it, and some lie between.", "The hybrid's gaps of these glasses can miss those of real films by about 2 eV either way. Silica's is 9.9 eV against a measured 8.9 (Afanas'ev and Stesmans, 2000).", "The quick quench leaves defects in some films, such as molecules of water, or silicon with under four anions."], "this_stack": {"electron_barrier_ev": 1.73, "hole_barrier_ev": 3.76, "r2scan_gap_at_one_k_point_ev": 2.371}, "mean_of_all_stacks": {"electron_barrier_ev": 1.381, "hole_barrier_ev": 4.11, "percent_with_a_gap": 100.0}, "partly_crystallised": false, "strongest_bragg_peak_of_the_cations": 0.183, "closest_pair_across_without_hydrogen": {"atoms": "S–O", "angstrom": 2.95}, "hydrogens_on_no_anion": 0, "oxygens_with_two_or_more_hydrogens": 1, "quench_ps": 13.8, "structure_from_learned_potential": {"lattice_angstrom": [[10.97, 0.0, 0.0], [-5.485, 9.5, 0.0], [0.0, 0.0, 25.549]], "sites_fractional": [["W", 0.151, 0.6611, 0.0541], ["S", 0.8181, 0.3286, 0.9933], ["S", 0.8173, 0.3276, 0.1156], ["W", 0.3179, 0.9951, 0.0541], ["S", 0.9841, 0.6619, 0.9937], ["S", 0.9851, 0.6617, 0.1156], ["W", 0.151, 0.1612, 0.0543], ["S", 0.8196, 0.8294, 0.9931], ["S", 0.8172, 0.8284, 0.1155], ["W", 0.3174, 0.494, 0.0536], ["S", 0.9843, 0.1622, 0.9936], ["S", 0.9852, 0.1619, 0.1155], ["W", 0.4844, 0.8279, 0.053], ["S", 0.1501, 0.4938, 0.9931], ["S", 0.1523, 0.4956, 0.1153], ["W", 0.4853, 0.3277, 0.0545], ["S", 0.1512, 0.9945, 0.9934], ["S", 0.1518, 0.9957, 0.1156], ["W", 0.6518, 0.6615, 0.0537], ["S", 0.3186, 0.3267, 0.9934], ["S", 0.3185, 0.3287, 0.1153], ["W", 0.8181, 0.9955, 0.0543], ["S", 0.4851, 0.6599, 0.9921], ["S", 0.4839, 0.6617, 0.1136], ["W", 0.6509, 0.1616, 0.0542], ["S", 0.3169, 0.828, 0.9925], ["S", 0.3189, 0.8284, 0.1147], ["W", 0.8181, 0.4946, 0.0547], ["S", 0.4846, 0.1616, 0.9929], ["S", 0.4838, 0.1606, 0.1153], ["W", 0.9851, 0.8287, 0.0547], ["S", 0.652, 0.4942, 0.9931], ["S", 0.6513, 0.4958, 0.1152], ["W", 0.9843, 0.3281, 0.0546], ["S", 0.6523, 0.996, 0.9927], ["S", 0.6491, 0.9936, 0.1145], ["P", 0.3598, 0.497, 0.7191], ["O", 0.4922, 0.0445, 0.343], ["O", 0.3211, 0.6484, 0.8808], ["Zr", 0.6278, 0.5774, 0.6351], ["O", 0.0367, 0.1047, 0.6582], ["O", 0.2494, 0.8732, 0.3142], ["P", 0.2063, 0.1866, 0.8586], ["P", 0.1252, 0.881, 0.5578], ["O", 0.3016, 0.8926, 0.4098], ["O", 0.5282, 0.6221, 0.3186], ["Zr", 0.4111, 0.2413, 0.5797], ["O", 0.4826, 0.021, 0.7459], ["P", 0.119, 0.7796, 0.7448], ["O", 0.8457, 0.9525, 0.398], ["O", 0.5082, 0.7871, 0.4144], ["O", 0.2414, 0.3461, 0.712], ["Zr", 0.7474, 0.1083, 0.5105], ["O", 0.2206, 0.3336, 0.3186], ["O", 0.7684, 0.1273, 0.4161], ["O", 0.6043, 0.5063, 0.2482], ["O", 0.8917, 0.0177, 0.3027], ["O", 0.4356, 0.4143, 0.4019], ["O", 0.6231, 0.7008, 0.8639], ["O", 0.7165, 0.2701, 0.5012], ["O", 0.6398, 0.3179, 0.2088], ["O", 0.3153, 0.1472, 0.8701], ["O", 0.6381, 0.2795, 0.7379], ["O", 0.2583, 0.1102, 0.647], ["Zr", 0.9754, 0.5813, 0.6276], ["O", 0.1974, 0.2058, 0.5727], ["O", 0.0761, 0.7526, 0.2424], ["O", 0.3754, 0.1809, 0.7438], ["O", 0.8899, 0.9647, 0.7467], ["O", 0.1341, 0.7744, 0.5916], ["O", 0.1913, 0.151, 0.4508], ["O", 0.6582, 0.0164, 0.5821], ["P", 0.8533, 0.1112, 0.2721], ["O", 0.8506, 0.5297, 0.2457], ["O", 0.3532, 0.7431, 0.4918], ["O", 0.112, 0.4372, 0.5145], ["O", 0.2112, 0.5054, 0.3954], ["O", 0.7345, 0.7662, 0.683], ["O", 0.0258, 0.2119, 0.3895], ["O", 0.8123, 0.605, 0.6181], ["O", 0.0742, 0.5567, 0.2884], ["O", 0.2587, 0.3431, 0.8736], ["O", 0.839, 0.4098, 0.678], ["O", 0.8954, 0.3621, 0.3595], ["Zr", 0.1937, 0.9814, 0.4515], ["P", 0.5672, 0.0405, 0.6196], ["O", 0.284, 0.9934, 0.2257], ["O", 0.8081, 0.6179, 0.8538], ["Zr", 0.256, 0.2589, 0.3815], ["O", 0.3458, 0.6172, 0.6928], ["O", 0.9999, 0.6925, 0.788], ["O", 0.5201, 0.181, 0.8217], ["O", 0.5356, 0.9964, 0.4741], ["O", 0.6271, 0.8553, 0.5019], ["P", 0.615, 0.6465, 0.2696], ["P", 0.9843, 0.6235, 0.2808], ["O", 0.724, 0.1101, 0.2957], ["P", 0.3425, 0.9777, 0.3591], ["O", 0.9035, 0.2466, 0.5611], ["Zr", 0.9047, 0.8561, 0.341], ["P", 0.7547, 0.8346, 0.7359], ["P", 0.6277, 0.3228, 0.473], ["O", 0.5919, 0.3383, 0.6469], ["O", 0.7143, 0.4832, 0.4702], ["O", 0.557, 0.6951, 0.2244], ["Zr", 0.5447, 0.6158, 0.3999], ["O", 0.4923, 0.273, 0.5049], ["O", 0.2917, 0.0857, 0.3694], ["Zr", 0.0797, 0.3967, 0.3315], ["O", 0.0218, 0.8603, 0.4079], ["O", 0.6615, 0.3609, 0.3085], ["O", 0.9146, 0.1, 0.4784], ["O", 0.3606, 0.5391, 0.7787], ["P", 0.4954, 0.8446, 0.4673], ["O", 0.9454, 0.6762, 0.3282], ["Zr", 0.4358, 0.8217, 0.7227], ["P", 0.6442, 0.721, 0.5183], ["O", 0.0413, 0.8445, 0.8699], ["P", 0.6835, 0.4152, 0.2529], ["P", 0.6861, 0.3025, 0.6787], ["O", 0.5949, 0.2619, 0.4177], ["O", 0.6178, 0.8404, 0.7496], ["O", 0.4904, 0.8842, 0.2403], ["O", 0.6699, 0.1564, 0.6613], ["O", 0.136, 0.9243, 0.7413], ["O", 0.5007, 0.5126, 0.7038], ["O", 0.0787, 0.4603, 0.6137], ["O", 0.0174, 0.6079, 0.4423], ["P", 0.894, 0.0992, 0.4187], ["O", 0.0448, 0.9443, 0.5902], ["P", 0.6816, 0.6297, 0.8286], ["O", 0.083, 0.9541, 0.2904], ["Zr", 0.6986, 0.2261, 0.3571], ["O", 0.0618, 0.6945, 0.6958], ["O", 0.4788, 0.905, 0.6515], ["O", 0.4819, 0.0957, 0.5945], ["P", 0.4927, 0.1587, 0.7633], ["P", 0.0074, 0.4042, 0.5605], ["O", 0.2507, 0.7764, 0.7622], ["O", 0.973, 0.2613, 0.2674], ["O", 0.559, 0.4823, 0.8218], ["P", 0.9753, 0.7023, 0.8483], ["O", 0.4716, 0.4336, 0.5913], ["O", 0.5344, 0.6061, 0.4835], ["Zr", 0.4025, 0.5379, 0.8526], ["O", 0.7484, 0.6798, 0.3914], ["O", 0.2606, 0.0053, 0.5357], ["O", 0.0104, 0.5945, 0.8744], ["O", 0.792, 0.7592, 0.503], ["O", 0.8096, 0.0455, 0.2153], ["P", 0.1298, 0.099, 0.616], ["O", 0.0709, 0.0976, 0.8923], ["O", 0.9331, 0.4921, 0.5525], ["O", 0.6224, 0.7082, 0.5767], ["O", 0.7695, 0.748, 0.2788], ["Zr", 0.8808, 0.6762, 0.4505], ["Zr", 0.1726, 0.5804, 0.4573], ["O", 0.0458, 0.8176, 0.5062], ["P", 0.1786, 0.9086, 0.265], ["Zr", 0.1652, 0.1259, 0.7261], ["O", 0.7467, 0.7128, 0.7773], ["O", 0.1564, 0.1693, 0.8013], ["H", 0.8139, 0.96, 0.212], ["H", 0.5571, 0.9651, 0.2608], ["H", 0.4199, 0.9062, 0.2282], ["H", 0.5251, 0.7669, 0.2317], ["H", 0.1097, 0.6209, 0.8744], ["H", 0.042, 0.9974, 0.8887], ["H", 0.4325, 0.1709, 0.8438], ["H", 0.3435, 0.7197, 0.9071]]}, "structure_after_r2scan": {"lattice_angstrom": [[10.97, 0.0, 0.0], [-5.485, 9.5, 0.0], [0.0, 0.0, 25.549]], "sites_fractional": [["W", 0.1153, 0.617, 0.0521], ["S", 0.7819, 0.284, 0.9908], ["S", 0.7821, 0.2827, 0.1139], ["W", 0.2828, 0.9515, 0.0524], ["S", 0.9473, 0.6171, 0.9917], ["S", 0.9491, 0.6165, 0.114], ["W", 0.1155, 0.1169, 0.0526], ["S", 0.7839, 0.7851, 0.9909], ["S", 0.7812, 0.7833, 0.1138], ["W", 0.2814, 0.4496, 0.0516], ["S", 0.9479, 0.117, 0.9915], ["S", 0.9495, 0.1177, 0.1135], ["W", 0.4481, 0.7831, 0.0506], ["S", 0.1144, 0.4499, 0.9904], ["S", 0.1161, 0.4508, 0.1135], ["W", 0.4491, 0.2838, 0.0526], ["S", 0.1154, 0.9505, 0.9915], ["S", 0.1162, 0.9507, 0.1143], ["W", 0.6156, 0.6172, 0.0515], ["S", 0.2823, 0.2823, 0.9914], ["S", 0.2822, 0.2844, 0.114], ["W", 0.7815, 0.9505, 0.0524], ["S", 0.4488, 0.6143, 0.989], ["S", 0.4477, 0.617, 0.112], ["W", 0.6151, 0.1171, 0.0522], ["S", 0.2804, 0.7848, 0.9903], ["S", 0.2834, 0.7839, 0.1132], ["W", 0.7815, 0.4497, 0.0527], ["S", 0.4491, 0.1178, 0.9908], ["S", 0.4494, 0.1177, 0.114], ["W", 0.9492, 0.7842, 0.0529], ["S", 0.6155, 0.4497, 0.9905], ["S", 0.6151, 0.4523, 0.1135], ["W", 0.9485, 0.284, 0.0523], ["S", 0.6163, 0.9514, 0.9901], ["S", 0.6123, 0.9482, 0.1129], ["P", 0.3822, 0.5128, 0.7218], ["O", 0.4988, 0.0254, 0.3539], ["O", 0.3473, 0.6865, 0.8755], ["Zr", 0.6389, 0.5922, 0.636], ["O", 0.0516, 0.1268, 0.6591], ["O", 0.2582, 0.8717, 0.3164], ["P", 0.2291, 0.2137, 0.8596], ["P", 0.1303, 0.8941, 0.5595], ["O", 0.2853, 0.868, 0.4128], ["O", 0.5275, 0.6219, 0.3208], ["Zr", 0.4224, 0.2532, 0.5811], ["O", 0.4969, 0.0349, 0.7452], ["P", 0.132, 0.7918, 0.7425], ["O", 0.8367, 0.9617, 0.3922], ["O", 0.499, 0.7872, 0.419], ["O", 0.2604, 0.3634, 0.7152], ["Zr", 0.7664, 0.1261, 0.5095], ["O", 0.2234, 0.3353, 0.3181], ["O", 0.7869, 0.149, 0.4211], ["O", 0.601, 0.4996, 0.2523], ["O", 0.9001, 0.0169, 0.2952], ["O", 0.4301, 0.4164, 0.4026], ["O", 0.6489, 0.7347, 0.8626], ["O", 0.7186, 0.279, 0.5039], ["O", 0.6463, 0.3171, 0.2111], ["O", 0.3422, 0.1803, 0.872], ["O", 0.6522, 0.2938, 0.7377], ["O", 0.2685, 0.123, 0.647], ["Zr", 0.9844, 0.593, 0.6263], ["O", 0.21, 0.222, 0.5733], ["O", 0.0753, 0.7642, 0.2461], ["O", 0.3894, 0.1937, 0.7426], ["O", 0.914, 0.9793, 0.7466], ["O", 0.1428, 0.7926, 0.5947], ["O", 0.1972, 0.1585, 0.4495], ["O", 0.6804, 0.0411, 0.5818], ["P", 0.851, 0.1116, 0.2718], ["O", 0.8504, 0.5368, 0.2492], ["O", 0.3617, 0.7656, 0.4986], ["O", 0.1318, 0.4862, 0.5049], ["O", 0.2175, 0.5322, 0.3883], ["O", 0.7526, 0.7836, 0.6826], ["O", 0.0342, 0.2148, 0.3887], ["O", 0.8195, 0.6153, 0.6165], ["O", 0.0755, 0.5634, 0.2881], ["O", 0.277, 0.3705, 0.8716], ["O", 0.851, 0.4198, 0.6759], ["O", 0.8999, 0.365, 0.3592], ["Zr", 0.1943, 0.988, 0.4533], ["P", 0.5814, 0.0531, 0.6195], ["O", 0.2884, 0.006, 0.2311], ["O", 0.8367, 0.6543, 0.8558], ["Zr", 0.2611, 0.2537, 0.3779], ["O", 0.3717, 0.6322, 0.693], ["O", 0.0171, 0.7093, 0.787], ["O", 0.5316, 0.1937, 0.8213], ["O", 0.5493, 0.0121, 0.4734], ["O", 0.6347, 0.867, 0.5037], ["P", 0.614, 0.642, 0.2718], ["P", 0.9856, 0.6308, 0.2832], ["O", 0.7268, 0.1032, 0.303], ["P", 0.3462, 0.964, 0.364], ["O", 0.9342, 0.2795, 0.5491], ["Zr", 0.905, 0.8611, 0.3412], ["P", 0.7756, 0.8517, 0.7358], ["P", 0.6308, 0.3303, 0.4745], ["O", 0.6016, 0.3462, 0.6465], ["O", 0.7135, 0.491, 0.4728], ["O", 0.5567, 0.6889, 0.2258], ["Zr", 0.5408, 0.6191, 0.402], ["O", 0.4929, 0.2775, 0.5051], ["O", 0.307, 0.0802, 0.3757], ["Zr", 0.0838, 0.4022, 0.3297], ["O", 0.0181, 0.8727, 0.4113], ["O", 0.6631, 0.3571, 0.3104], ["O", 0.9219, 0.0913, 0.4773], ["O", 0.389, 0.5625, 0.7804], ["P", 0.5013, 0.8578, 0.4715], ["O", 0.9492, 0.6822, 0.3318], ["Zr", 0.4562, 0.8366, 0.7228], ["P", 0.6477, 0.7309, 0.5209], ["O", 0.0757, 0.8791, 0.8641], ["P", 0.6857, 0.4142, 0.2549], ["P", 0.6977, 0.3138, 0.6785], ["O", 0.6035, 0.273, 0.4187], ["O", 0.6423, 0.8637, 0.7494], ["O", 0.4763, 0.8651, 0.2485], ["O", 0.6805, 0.1668, 0.6622], ["O", 0.1525, 0.938, 0.7384], ["O", 0.521, 0.5224, 0.7062], ["O", 0.0966, 0.4885, 0.6051], ["O", 0.0167, 0.6215, 0.4392], ["P", 0.902, 0.1049, 0.4185], ["O", 0.0523, 0.9617, 0.5909], ["P", 0.7052, 0.6564, 0.8305], ["O", 0.0982, 0.9647, 0.3006], ["Zr", 0.7041, 0.2282, 0.3592], ["O", 0.0659, 0.7033, 0.6948], ["O", 0.4984, 0.9148, 0.6504], ["O", 0.4899, 0.1024, 0.5953], ["P", 0.5063, 0.1721, 0.7633], ["P", 0.0276, 0.4401, 0.5509], ["O", 0.2643, 0.7864, 0.7574], ["O", 0.9676, 0.2636, 0.2676], ["O", 0.5837, 0.5072, 0.828], ["P", 0.003, 0.7323, 0.8474], ["O", 0.4848, 0.4458, 0.5919], ["O", 0.5392, 0.6155, 0.486], ["Zr", 0.4268, 0.567, 0.8559], ["O", 0.7462, 0.6871, 0.3943], ["O", 0.2653, 0.0165, 0.5362], ["O", 0.0387, 0.6276, 0.875], ["O", 0.7962, 0.7692, 0.507], ["O", 0.7923, 0.0551, 0.2152], ["P", 0.1411, 0.1162, 0.6167], ["O", 0.0955, 0.1258, 0.8938], ["O", 0.9398, 0.5155, 0.5483], ["O", 0.6237, 0.7203, 0.5792], ["O", 0.7681, 0.7434, 0.2817], ["Zr", 0.8795, 0.6834, 0.4532], ["Zr", 0.195, 0.6306, 0.4464], ["O", 0.0488, 0.8251, 0.5089], ["P", 0.185, 0.9164, 0.2698], ["Zr", 0.178, 0.1391, 0.7276], ["O", 0.7621, 0.7268, 0.7762], ["O", 0.1764, 0.1853, 0.8024], ["H", 0.7728, 0.9601, 0.2083], ["H", 0.533, 0.9374, 0.2742], ["H", 0.4444, 0.9103, 0.224], ["H", 0.5186, 0.7548, 0.2341], ["H", 0.1378, 0.6525, 0.8748], ["H", 0.0651, 0.0256, 0.8894], ["H", 0.4457, 0.1923, 0.8447], ["H", 0.3776, 0.7661, 0.8986]]}, "definitions": "The barrier for holes is the channel's valence edge less the insulator's, and that for electrons is the insulator's conduction edge less the channel's. By our own rule, the glass's valence edge passes over one filled level for every 20 anions, which in oxides usually puts it 0.2 to 0.7 eV under the highest, and with nitrogen can put it further. Its conduction edge passes over up to as many empty levels that are spread over fewer than ten atoms.", "run_times": ["r²SCAN and HSE06 on the channel in our DFT code, 2 runs (3 to 12 atoms): 22 to 28 s each on 16 vCPUs (AMD EPYC, Intel Xeon).", "melt, quench and vibrations of the glass with PET-MAD, 6 runs (99 atoms): 1,820 to 2,513 s each on 4 vCPUs (AMD EPYC).", "r²SCAN relaxation of the glass in our DFT code, 6 runs (99 atoms): 142 to 941 s each on 16 vCPUs (AMD EPYC, Intel Xeon).", "levels of the glass in our DFT code, once with HSE06 and twice with dielectric-dependent PBE0, 6 runs (99 atoms): 174 to 318 s each on 16 vCPUs (AMD EPYC).", "melt and quench of the film with PET-MAD, 16 runs (134 atoms): 1,453 to 2,413 s each on 4 vCPUs (AMD EPYC, Intel Xeon).", "relaxation of the sheet on the film with PET-MAD and D3, 16 runs (170 atoms): 520 to 1,025 s each on 4 vCPUs (AMD EPYC).", "r²SCAN+rVV10 relaxation of the stack in our DFT code, 16 runs (170 atoms): 60 to 242 s each on 16 vCPUs (AMD EPYC, Intel Xeon)."]}